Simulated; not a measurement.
{"formula": "HfZn2", "space_group": "Fd-3m", "property": "sound speeds, the Debye temperature, and rough estimates of the thermal conductivity", "method": {"name": "Christoffel's equation for sound, starting from the crystal as relaxed in LDA", "program": "dft", "run_in": "LDA", "by_quantity": ["Debye temperature, longitudinal speed of sound, transverse speed of sound: LDA, from the elastic constants"], "in_general": "The elastic constants, from strained cells in the ground state's own method, give the speeds and the Debye temperature. Cahill's model gives the conductivity of a glass, and Slack's formula a rough one for the crystal, with no scattering calculated and the anharmonicity guessed from Poisson's ratio. In our test on 51 measured crystals, with r²SCAN's elastic constants, Slack's was typically off by a factor of 2.6, either way. The ground state's own program gives the stresses. Our own scripts fit the elastic constants to them, and apply the published formulas."}, "values": {"longitudinal_sound_speed_of_a_polycrystal_in_km/s": 4.49, "shear_sound_speed_of_a_polycrystal_in_km/s": 2.46, "Debye_mean_of_the_sound_speeds_in_km/s": 2.74, "highest_sound_speed_in_any_direction_in_km/s": 4.52, "lowest_sound_speed_in_any_direction_in_km/s": 2.41, "acoustic_impedance_of_a_polycrystal_in_MRayl": 50.7, "Debye_temperature_from_the_elastic_constants_in_K": 330, "least_lattice_thermal_conductivity_at_300_K_by_Cahill's_model_in_W/(m_K)": 0.79, "lattice_thermal_conductivity_at_300_K_by_Slack's_formula_in_W/(m_K)": null}, "structure": {"origin_choice": 2, "cell": {"a": 7.143}, "sites": [["Hf", "8a", 0.125, 0.125, 0.125], ["Zn", "16d", 0.5, 0.5, 0.5]], "relaxed_in": "LDA", "starting_structure": "a measured one from the Crystallography Open Database"}, "notes_on_the_results": {"notes": ["Sound, from the elastic constants by the DFT code's LDA: in a polycrystal 4.49 km/s lengthwise and 2.46 in shear, from a bulk modulus of 137 GPa, a shear modulus of 68.3 GPa and a density of 11.27 g/cm³. Its acoustic impedance is 50.7 MRayl.", "The three waves' speeds in km/s are 4.46, 2.50 and 2.50 along a. Over all directions they range from 2.41 to 4.52.", "Debye temperature: 330 K, from a mean speed of 2.74 km/s, which is over the single crystal's directions and weights the slowest waves most.", "Cahill's model gives 0.79 W/(m K) at 300 K for the conductivity that its lattice would have as a glass, which is roughly the least that it could have.", "In LDA it is a metal, whose electrons carry and scatter heat, so Slack's estimate is left out."]}, "run_times": {"this_calculation": ["LDA relaxation in a fixed cell for the elastic constants, 3 runs (6 atoms, 14×14×14 k-mesh, spin-polarised): from 14 s (1 step) to 2.0 min (3 steps) on 16 vCPUs, summing to 3.0 min."]}}